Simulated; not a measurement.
{"formula": "Rb2Te", "space_group": "P6_3/mmc", "property": "Bader charges", "method": {"name": "r²SCAN+rVV10, with Bader's analysis of the density", "program": "our DFT code", "known_error": "In our tests on over 100 crystals, our DFT code's and VASP's mean charges of an element differed by 0.01 e in the median, and by about 0.3 e at most, in perchlorates, where our DFT code's match a calculation with all the electrons."}, "notes": ["A Bader charge is not an oxidation state: in a salt it's usually smaller, and in an alloy it also counts how the atoms share the space.", "Our own script averages the atoms' charges, and gives any maximum of the density on a bond between two like atoms of a non-metal or metalloid to those atoms.", "The values leave out spin–orbit coupling.", "The remaining notes are on the crystal's structure and ground state.", "A real form can lie above another if it is made at high pressure or temperature. DFT can also misrank two forms, as r²SCAN puts rutile above anatase, and hcp Co above bcc.", "The gap in r²SCAN+rVV10 is typically 20 to 30% too narrow, by our tests.", "With spin–orbit coupling a gap in r²SCAN+rVV10 is usually too narrow, so it needn't be nearer the real one than the gap without."], "caution": "The crystal's structure or ground state is in some doubt; see the notes after the results.", "structure": {"cell": {"a": 6.056, "c": 7.795}, "sites": [["Rb", "2a", 0, 0, 0], ["Rb", "2c", "1/3", "2/3", 0.25], ["Te", "2d", "1/3", "2/3", 0.75]], "relaxed_in": "r²SCAN+rVV10", "starting_structure": "a calculated one from the Materials Project"}, "values": {"mean_charges_e": {"Rb": 0.75, "Te": -1.5}, "mean_basin_volumes_Å3": {"Rb": 30.4, "Te": 62.9}}, "ground_state": {"method": "r²SCAN+rVV10", "program": "our DFT code", "energy_above_hull_meV_per_atom": 10, "magnetic_order": "none"}, "notes_on_the_results": {"notes": ["The remaining notes are on the crystal's structure and ground state.", "The crystal lies 10 meV per atom above another structure of this formula, one from the Materials Project in space group Pnma."]}, "run_times": {"this_property": ["Our DFT code, r²SCAN+rVV10 single point with Bader charges (6 atoms, 180 k-points): 8 s on 4 vCPUs (AMD EPYC)."]}}